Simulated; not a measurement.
{"formula": "In3AlSb4", "space_group": "P-43m", "property": "point defect", "of": {"defect": "Sb on Al's site"}, "method": {"name": "r²SCAN+rVV10 supercell at one k-point, searched from several starting structures in PBEsol, corrected for its size, and set against HSE06's band edges", "program": "VASP 6.6.1, with our DFT code for the band edges and the permittivity, and pydefect 0.10.1 for the correction", "known_error": "This sort of defect wasn't checked systematically, but donors' levels deeper than 0.1 eV were 0.4 eV from measured ones on average, and anion vacancies' 0.6 eV; formation energies were 0.5 eV off for Schottky and Frenkel pairs, nearly all in halides, and a like calculation of neutral oxygen vacancies was 0.8 eV off."}, "notes": ["Charges from +2 to −2 were calculated, in a supercell of 48 atoms whose images lie 11.1 Å apart. There, at one mean-value k-point, away from Γ, VASP relaxed 15 defect structures with PBEsol, and then, with r²SCAN+rVV10, the best at each charge that the defect held. A relaxation stops, often at its first step in the second functional, once it is predicted to gain under 4 meV more in the first or 8 meV in the second, and that gain is counted. One that runs out of steps may have up to 50 meV left. The size correction (after Kumagai and Oba) uses a static permittivity of 15.2.", "Only the nearest neighbours are listed, so longer bonds may be left out.", "The remaining notes are on the crystal's structure and ground state.", "Without spin–orbit coupling, a narrow gap in r²SCAN+rVV10 of a compound of Sb, Te, Hg or Tl can be too wide as well as too narrow.", "With spin–orbit coupling a gap in r²SCAN+rVV10 is usually too narrow, so it needn't be nearer the real one than the gap without."], "caution": "Some of these results are doubtful; see the notes after them.", "values": {"host_band_gap_eV": 0.84, "stable_charges": [2, 1, 0], "transition_levels": [{"charges": "+2/+1", "above_valence_band_eV": 0.29, "below_conduction_band_eV": 0.55}, {"charges": "+1/0", "above_valence_band_eV": 0.66, "below_conduction_band_eV": 0.18}], "formation_energy_with_fermi_level_at_valence_band_top_eV": {"+2": 0.56, "+1": 0.85, "0": 1.51, "-1": 2.79}, "formation_energy_with_fermi_level_in_mid_gap_eV": 1.27, "growth_for_these_energies": {"favours_the_defect": "most", "chemical_potentials_from_elements_at_0_K_eV": {"Sb": 0.0, "Al": -0.48}, "in_equilibrium_with": ["the phases into which the crystal would decompose, in its place", "elemental Sb", "solid InSb from the Materials Project"]}, "opposite_growth": {"chemical_potentials_from_elements_at_0_K_eV": {"Sb": -0.4, "Al": -0.08}, "in_equilibrium_with": ["the phases into which the crystal would decompose, in its place", "elemental In", "solid InAlSb₂ from Alexandria"], "adds_to_formation_energy_eV": 0.8}, "unpaired_electrons": {"+2": 0, "+1": 1, "0": 0}, "capture_of_a_carrier": {"charge_before": 2, "captures": "electron", "zero_phonon_line_eV": 0.55, "relaxation_energy_eV": 0.1, "mean_phonon_energy_meV": 17, "huang_rhys_factor": 6.2, "classical_barrier_to_nonradiative_capture_eV": 0.47, "emission_peak_if_radiative_eV": 0.44, "emission_width_at_300_K_eV": 0.18}}, "structure": {"cell": {"a": 6.427}, "sites": [["In", "3c", 0, 0.5, 0.5], ["Al", "1a", 0, 0, 0], ["Sb", "4e", 0.2415, 0.2415, 0.2415]], "relaxed_in": "r²SCAN+rVV10", "starting_structure": "an ordered model of a disordered alloy, made by putting other elements into a structure from the Materials Project or the Crystallography Open Database and relaxing it with the learned potential PET-OMat"}, "ground_state": {"method": "r²SCAN+rVV10", "program": "our DFT code", "energy_above_hull_meV_per_atom": 6, "magnetic_order": "none"}, "notes_on_the_results": {"notes": ["Aligned by the mean electrostatic potential, HSE06's valence-band top lies 0.14 eV below r²SCAN+rVV10's, and its conduction-band bottom 0.10 eV above r²SCAN+rVV10's, whose gap is 0.59 eV with the supercell's settings. These values leave out spin–orbit coupling, which narrows the ground state's gap by 0.21 eV. Unless it is said below, a deep level stays put while those edges move, so its depth changes by that edge's shift.", "No negative state was found to be stable in the gap (though the crossing (0/−1) lies only 0.45 eV inside the conduction band).", "At a charge of +2, it has 4 Sb at 2.86 Å, where Al had 4 Sb at 2.69 Å. At a charge of +1, with one unpaired electron and 79% of the atoms' spin on five Sb, it has 4 Sb at 2.92 Å, where Al had 4 Sb at 2.69 Å. At a charge of 0, it has 4 Sb at 2.96 to 2.99 Å, where Al had 4 Sb at 2.69 Å.", "These energies put the crystal 6 meV per atom above its competing phases of other formulas, which is within the functional's error, so it is taken as level with them, which narrows the chemical potentials' range or fixes them.", "At a charge of +2 the defect can capture an electron from the conduction-band bottom, which frees 0.55 eV. The atoms then move, by 2.0 amu^½ Å in mass-weighted distance, and give 0.10 eV to phonons, so the emission peaks at 0.44 eV. By the forces that set off that motion, the phonons' mean energy is 17 meV, and so the Huang–Rhys factor is 6.2. That makes the band 0.10 eV wide at half its height in the cold, and 0.18 eV at 300 K. The two states' parabolas cross 0.47 eV up, which is the classical barrier to capture without light. Any error in HSE06's gap passes into these energies. Stiff modes rule the phonons' mean energy, so the Huang–Rhys factor is a lower bound. In our tests in GaN, this method's emission peaks were 0.15 to 0.9 eV too low.", "That near the valence-band top, and at so high a charge, (+2/+1) may not lie in the gap at all, given the error of the correction for the cell's size.", "These further numbers aren't settled. At a charge of +1 the search for a trapped electron found one that is bound by 0.55 eV, but only 18% of it lies on its leading atom. The distortion that traps the electron costs 0.10 eV, so that its light would peak at 0.18 eV.", "With the Fermi level at the valence-band top, the formation energy is 4.23 eV at a charge of −2. By these runs that charge is never stable, and in a larger cell the defect may not keep it.", "The remaining notes are on the crystal's structure and ground state.", "Another structure of this formula, one built by analogy with a form of In₃GaSb₄, in space group I-42m, lies 5 meV per atom below the crystal."]}, "run_times": {"this_property": ["Our DFT code, r²SCAN single point, 2 runs (8 atoms): 11 s (32 k-points) and 18 s (128 k-points) on 4 vCPUs (Intel Xeon).", "Our DFT code, r²SCAN single point with band energies, 3 runs (8 atoms, 5×5×5 k-mesh): from 14 s (bands at 4 k-points) to 20 s (bands at 36 k-points) on 4 vCPUs (Intel Xeon), summing to 49 s.", "Our DFT code, HSE06 single point with band energies (8 atoms, 54 k-points, bands at 2 k-points): 29 s on 16 vCPUs (AMD EPYC).", "Our DFT code, r²SCAN DFPT Γ-point phonons, permittivity and Born charges with their ground state (8 atoms, 128 k-points, 128-point k-mesh for the density and further k-points of its own for the field's response): 39 s on 16 vCPUs (AMD EPYC).", "pydefect, finite-size charge corrections, 19 runs: 2 to 4 s each on 4 vCPUs (Intel Xeon), summing to 43 s.", "Its runs, timed or not, include those on the perfect crystal, and any on an element, but not those behind its hull of competing phases."]}}